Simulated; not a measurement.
{"formula": "BaPtCuBi2", "space_group": "P2_1/m", "property": "relaxed structure and formation energy", "method": {"name": "r²SCAN+rVV10", "program": "dft"}, "notes": ["A learned potential took the relaxation's first steps, and DFT finished it. No distortion of lower symmetry was looked for, except any that an order of spins or orbitals brings, so the crystal may be unstable against one.", "The values with spin–orbit coupling rest on a further run, with no atom moved. All the others leave it out. In our tests on four compounds of Pb, formation energies lay 0.12 eV per atom below measured enthalpies on average without the coupling, and 0.03 below with it.", "The hull is built from a list of measured and predicted phases of these elements, in the same method. Most of those were relaxed by a learned potential and then loosely by DFT, which in a few left the potential's cell as it was.", "In our tests the cohesive energies of 22 transition metals missed by 0.4 eV per atom on average, and a compound carries its elements' errors in proportion.", "Without spin–orbit coupling, which lowers free atoms of Tl, Pb, Bi and Po, the cohesive energy is too high.", "The states at the Fermi level are averaged over about 0.1 eV.", "A label such as Bi1 counts that element's sites, in the structure's order.", "The formation energy is relative to bcc Ba, fcc Pt, fcc Cu and rhombohedral Bi.", "Our list of phases has no other structure of this formula, so none was compared."], "structure": {"cell": {"a": 4.864, "b": 4.772, "c": 11.034, "beta": 91.35}, "sites": [["Ba", "2e", 0.2354, 0.25, 0.243], ["Pt", "2e", 0.2516, 0.25, 0.6282], ["Cu", "2e", 0.8146, 0.25, 0.9993], ["Bi", "2e", 0.295, 0.25, 0.8789], ["Bi", "2e", 0.7475, 0.25, 0.5016]], "relaxed_in": "r²SCAN+rVV10", "before_relaxation": {"source": "a calculated one from the Open Quantum Materials Database", "space_group": "P2_1/m", "cell": {"a": 4.928, "b": 4.848, "c": 11.179, "beta": 91.34}, "sites": [["Ba", "2e", 0.2328, 0.25, 0.2431], ["Pt", "2e", 0.2526, 0.25, 0.6286], ["Cu", "2e", 0.8106, 0.25, 0.9991], ["Bi", "2e", 0.2934, 0.25, 0.8787], ["Bi", "2e", 0.7479, 0.25, 0.5012]]}}, "values": {"formation_energy_eV_per_atom": -0.559, "energy_above_hull_meV_per_atom": 50, "cohesive_energy_eV_per_atom": 4.07, "band_gap_eV": 0.0, "states_at_fermi_level_per_eV_per_atom": 0.37, "unenhanced_sommerfeld_coefficient_mJ_per_K2_per_mol_of_atoms": 0.87, "density_g_per_cm3": 10.56, "volume_Å3_per_atom": 25.61, "magnetic_order": "none", "formation_energy_with_spin_orbit_eV_per_atom": -0.511, "band_gap_with_spin_orbit_eV": 0.0, "states_at_fermi_level_with_spin_orbit_per_eV_per_atom": 0.3, "dimensions_of_bonding": 3, "is_polar": false, "nearest_neighbours_Å": {"Cu–Bi": 2.72, "Pt–Bi": 2.77, "Ba–Cu": 3.34}, "neighbours": {"Ba": "4 Cu (1 at 3.34, 2 at 3.59 and 1 at 3.94 Å), 8 Bi at 3.59 to 3.75 Å and 4 Pt (2 at 3.67 and 2 at 3.71 Å) [1 more Bi at 4.03 Å]", "Pt": "5 Bi at 2.77 to 2.82 Å and 4 Ba (2 at 3.67 and 2 at 3.71 Å)", "Cu": "4 Bi (1 at 2.72, 2 at 2.80 and 1 at 2.83 Å), 2 Cu at 2.99 Å and 4 Ba (1 at 3.34, 2 at 3.59 and 1 at 3.94 Å) [2 more Cu at 3.88 Å]", "Bi1": "4 Cu (1 at 2.72, 2 at 2.80 and 1 at 2.83 Å), 1 Pt at 2.77 Å and 4 Ba (2 at 3.59 and 2 at 3.74 Å) [1 more Ba at 4.03 Å]", "Bi2": "4 Pt (2 at 2.78, 1 at 2.79 and 1 at 2.82 Å), 4 Bi (2 at 3.39 and 2 at 3.42 Å) and 4 Ba (2 at 3.69, 1 at 3.74 and 1 at 3.75 Å) [distorted cuboctahedron]"}, "lowest_mixture_of_other_formulas": [{"formula": "BaPtBi2", "space_group": "Cmcm", "share_of_atoms": 0.686, "formation_energy_eV_per_atom": -0.758, "structure_is_by_analogy": true}, {"formula": "PtCu7", "space_group": "Fm-3m", "share_of_atoms": 0.229, "formation_energy_eV_per_atom": -0.084, "structure_is_from": "Alexandria"}, {"formula": "BaBi2", "space_group": "P2_1/m", "share_of_atoms": 0.086, "formation_energy_eV_per_atom": -0.817, "structure_is_by_analogy": true}], "energy_above_that_mixture_meV_per_atom": 50}, "notes_on_the_results": {"notes": ["No lower state came from starting with parallel or opposed spins."], "on_the_method": {"known_error": "On compounds with a large volume per atom in our tests, it missed measured formation enthalpies by 0.06 eV per atom and volumes by 1.7% on average. Its competing phases and elements may have used any of our builds. Put on one zero, their energies agreed within 0.13 meV per atom in nine of ten, but about one magnetic run in fifty ended in another state."}}, "run_times": {"relaxation_and_ground_state": ["The learned potential PET-MAD, first guess at the structure, which DFT may not use (10 atoms): 19 s on 4 vCPUs (AMD EPYC).", "r²SCAN+rVV10 single point, 5 runs (10 atoms): from 9 s (120 k-points, light settings) to 19 s (140 k-points, light settings) on 4 vCPUs (AMD EPYC), summing to 71 s.", "r²SCAN+rVV10 single point, 9 runs: from 6 s (10 atoms, 120 k-points, spin-polarised, light settings) to 29 s (20 atoms, 64 k-points, spin-polarised, light settings) on 16 vCPUs (AMD EPYC), summing to 2.2 min.", "r²SCAN+rVV10 relaxation (10 atoms, 144 k-points, 5 steps): 18 s on 16 vCPUs (AMD EPYC).", "r²SCAN+rVV10 single point with band energies (10 atoms, 168 k-points, bands at 254 k-points): 10 s on 16 vCPUs (AMD EPYC).", "r²SCAN+rVV10 single point with density of states (10 atoms, 72 k-points, 576-point k-mesh for the density of states): 16 s on 16 vCPUs (AMD EPYC).", "r²SCAN+rVV10+SOC single point with density of states (10 atoms, 72 k-points, 576-point k-mesh for the density of states): 52 s on 16 vCPUs (AMD EPYC).", "Together these used 67 vCPU-minutes."]}}